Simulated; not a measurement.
{"formula": "C17H20O3", "space_group": "P-1", "property": "spin–orbit splittings at the band edges", "method": {"name": "r²SCAN with spin–orbit coupling", "program": "dft", "known_error": "In our tests on 11 semiconductors with no atom heavier than tellurium, r²SCAN's split-off energies were typically 5% under the measured ones (in Carrier and Wei, arXiv:cond-mat/0403409), while its gaps are usually too narrow, and its spin splittings have had only one test against measurement (Sakano et al., arXiv:1205.3005)."}, "notes": ["The bands, and so the gap, were made self-consistent with spin–orbit coupling, with no atom moved.", "The crystal has an inversion, which with time reversal keeps every level twofold, so no band's spins are split.", "Coordinates of k are in the reciprocal axes of the conventional cell.", "The remaining notes are on the crystal's structure and ground state.", "In a crystal of molecules, the gap in r²SCAN+rVV10 was typically 35 to 45% narrower than by G₀W₀ in our tests."], "structure": {"cell": {"a": 6.091, "b": 10.521, "c": 11.271, "alpha": 70.77, "beta": 83.77, "gamma": 79.46}, "sites": [["C", "2i", 0.0224, 0.1133, 0.2606], ["C", "2i", 0.0134, 0.9318, 0.8518], ["C", "2i", 0.0926, 0.3477, 0.098], ["C", "2i", 0.0845, 0.6538, 0.3867], ["C", "2i", 0.0813, 0.658, 0.5995], ["C", "2i", 0.1483, 0.2939, 0.4028], ["C", "2i", 0.1444, 0.2967, 0.6163], ["C", "2i", 0.1848, 0.218, 0.2011], ["C", "2i", 0.2018, 0.6348, 0.2701], ["C", "2i", 0.1754, 0.9974, 0.3507], ["C", "2i", 0.196, 0.6298, 0.4956], ["C", "2i", 0.2169, 0.0709, 0.0735], ["C", "2i", 0.2599, 0.2723, 0.5115], ["C", "2i", 0.2861, 0.2649, 0.2938], ["C", "2i", 0.3581, 0.1155, 0.153], ["C", "2i", 0.4048, 0.9954, 0.2745], ["C", "2i", 0.452, 0.3989, 0.8377], ["H", "2i", 0.0278, 0.3248, 0.0223], ["H", "2i", 0.0651, 0.0324, 0.8202], ["H", "2i", 0.0421, 0.5897, 0.8652], ["H", "2i", 0.1334, 0.8504, 0.6951], ["H", "2i", 0.1115, 0.9012, 0.3771], ["H", "2i", 0.144, 0.8608, 0.9096], ["H", "2i", 0.1731, 0.6421, 0.6814], ["H", "2i", 0.2239, 0.4103, 0.0582], ["H", "2i", 0.2011, 0.1425, 0.9781], ["H", "2i", 0.188, 0.0194, 0.4379], ["H", "2i", 0.2286, 0.2766, 0.7018], ["H", "2i", 0.2917, 0.9715, 0.0648], ["H", "2i", 0.2779, 0.4014, 0.8224], ["H", "2i", 0.373, 0.5907, 0.4989], ["H", "2i", 0.4374, 0.2334, 0.5127], ["H", "2i", 0.459, 0.8997, 0.2535], ["H", "2i", 0.4902, 0.6898, 0.0834], ["H", "2i", 0.5077, 0.1553, 0.1045], ["H", "2i", 0.4629, 0.9908, 0.6748], ["H", "2i", 0.4749, 0.4916, 0.8548], ["O", "2i", 0.108, 0.6439, 0.1772], ["O", "2i", 0.4247, 0.6107, 0.2764], ["O", "2i", 0.4815, 0.2821, 0.2794]], "relaxed_in": "r²SCAN+rVV10", "starting_structure": "a measured one from the Crystallography Open Database"}, "values": {"r²SCAN_gap_without_the_coupling_eV": 3.05, "r²SCAN_gap_with_the_coupling_eV": 3.05, "valence_top_at": "near k = (−0.17, 0.29, 0.25)", "conduction_bottom_at": "Γ", "valence_spin_splitting_meV": 0, "valence_spin_splitting_coefficient_α_eV_Å": 0, "conduction_spin_splitting_meV": 0, "conduction_spin_splitting_coefficient_α_eV_Å": 0}, "ground_state": {"method": "r²SCAN+rVV10", "program": "dft", "energy_above_hull_meV_per_atom": 153, "magnetic_order": "none"}, "notes_on_the_results": {"notes": ["Without the coupling, neither edge is a threefold level that lies clear of the other bands, so no split-off energy is given.", "The remaining notes are on the crystal's structure and ground state.", "Its volume ends 6% smaller than in the measured structure from which it began. The calculation leaves out thermal and zero-point expansion."]}, "run_times": {"this_property": ["r²SCAN single point, 2 runs (80 atoms): 19 s (16 k-points) and 39 s (72 k-points) on 16 vCPUs (Intel Xeon).", "r²SCAN single point with band energies, 2 runs (80 atoms, 16 k-points): 33 s (bands at 36 k-points) and 49 s (bands at 81 k-points) on 16 vCPUs (Intel Xeon).", "r²SCAN+SOC single point with band energies (80 atoms, 16 k-points, with a search for the band edges over many further k-points): 53 s on 16 vCPUs (Intel Xeon).", "Together these used 51 vCPU-minutes."]}}